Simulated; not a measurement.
{"property": "adsorption energy beyond DFT", "adsorbate": "HCl", "adsorbate_name": "hydrogen chloride", "adsorbate_formula": "HCl", "surface": "bare Mo(110)", "series": ["Adsorption of the hydrides of Si, P, S and Cl on bare Mo(110), changing the element", "Adsorption of the hydrogen halides on bare Mo(110), changing the halogen", "Adsorption of chlorinating gases on bare Mo(110), changing the gas", "Adsorption of HCl on the close-packed faces of bare metals, changing the metal", "Adsorption of HCl on the metals, nitrides and oxides that meet in selective deposition, changing the surface"], "definition": "The energy of the slab with one adsorbate, less those of the relaxed clean slab and the free adsorbate, so that a negative one means binding. It has no zero-point, thermal or spin–orbit term.", "slab": "The slab was cut from the bulk crystal, with 4 atomic layers. The lowest 2 are held at the bulk's places. Its cell has 64 Mo, and one adsorbate on one side, which is 0.89 per nm².", "structures": "A value beyond DFT is from single points on r²SCAN+rVV10's lattice and structures, and not at its own minimum. The structure with the adsorbate is the lowest found in which it stays whole, from poses that learned potentials proposed. Its Cl is bonded to 1 Mo of the surface.", "methods": {"RPA": "Exact exchange and the RPA's correlation on PBEsol's orbitals, with PAW, cutoffs of 570 eV for the orbitals and 200 eV for the response, and the DFT code's own corrections for that cutoff and for the mesh. It takes the whole slab, without spin, in a cell 22 Å high, with a shifted 2×2 mesh, and the free adsorbate in a box. The slab has Fermi–Dirac smearing of 0.1 eV.", "the functionals": "Plane-wave PAW DFT, with a dipole correction and Gaussian smearing of 0.2 eV, extrapolated to none. r²SCAN+rVV10 relaxed the slabs at a cutoff of 570 eV with a Γ-centred 3×3 mesh. rev-vdW-DF2, vdW-DF2 and RPBE each relaxed the lowest structure and its references again, with no search of its own (so a looser form may be lower in it) and with the slab scaled to its own lattice, at 510 eV (570 for vdW-DF2). The free adsorbate is in a box, at Γ with 0.01 eV of smearing. The DFT code's cutoffs are the middle of a smooth edge, and its single points have its search for lower electronic states. The slab's runs have no spin."}, "known_errors": {"beyond DFT": "This sort of face and adsorbate is unchecked against measurements. Against 16 measured energies of NH₃ and small organic molecules on Cu, Ag, Au and Pt, RPA erred by 0.12 eV (18%) on average, and missed our marks for changes between like cases; r²SCAN+rVV10 erred by 0.22 eV (31%) in the same cases. In tests of convergence alone, a finer mesh or a higher response cutoff moved the RPA by 0.01 eV (1%) on average.", "the functionals": "Against 16 measured energies of NH₃ and small organic molecules on Cu, Ag, Au and Pt, r²SCAN+rVV10 failed our check. It missed them by 0.22 eV on average (31% of their mean), always binding too strongly, and changes between like cases by 0.22 eV (42%). The other methods' errors in the energies were 11% in rev-vdW-DF2, 34% in vdW-DF2 and 55% in RPBE (4 cases). None of those adsorbates had Cl. Against the RPA on its own structures, on Cu, Ru, Mo and TiN, r²SCAN+rVV10 bound molecules more strongly by 0.42 eV on average (44%, in 38 cases), and atoms and radicals by 0.45 eV (12%, in 17). rev-vdW-DF2 did so by 21% and 13%. In 70 random cases, two searches that were at least as thorough as this one differed by over 0.05 eV in five (by up to 1.2 eV, or about 50%), and in a sixth only one of them found a minimum with the molecule whole. So a lower structure is missed in a few per cent or more. In 25 cases, 1.3 to 2 times the area moved the energy by 0.02 eV on average (1%), and 0.19 at most. On ten metallic faces two more held layers moved CO's and O's energies by 0.06 eV on average (2%), and by 0.13 at most."}, "notes": ["In r²SCAN+rVV10 the search also met a lower product of a reaction, so the whole adsorbate is at best metastable."], "adsorption_energy_eV": {"RPA": -0.23, "r²SCAN+rVV10": -0.43, "rev-vdW-DF2": -0.36, "vdW-DF2": -0.2, "RPBE": -0.05}, "agreement": "All the methods agree on the sign.", "structure": {"about": "In Å, from the slab's nearest atom, with z along the outward normal.", "cell_ang": [[10.891, 0.0, 0.0], [-3.63, 10.268, 0.0], [0.0, 0.0, 24.0]], "adsorbate": ["Cl -0.04 -0.06 2.67", "H 0.71 0.97 2.89"], "nearest_atoms_of_the_slab": ["Mo 0.00 0.00 0.00", "Mo 1.83 2.58 -0.09", "Mo 2.74 0.01 -0.10", "Mo -0.91 2.58 -0.09", "Mo 0.91 -2.58 -0.10", "Mo -2.74 0.00 -0.10", "Mo -1.82 -2.58 -0.09", "Mo 4.54 2.57 -0.07", "Mo -0.91 -1.28 -2.21", "Mo 0.91 5.14 -0.07"]}, "run_times": ["the RPA on PBEsol's orbitals, in the DFT code (66 atoms): 193 s on one H100.", "the RPA on PBEsol's orbitals, in the DFT code, 2 runs (2 to 64 atoms): 21 to 167 s each on one H200."]}